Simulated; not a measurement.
{"formula": "K2UMoO6", "space_group": "I4/mmm", "property": "magnetic ordering temperature, exchange couplings and magnons", "method": {"name": "r²SCAN+U (U = 1 eV on uranium and 2.7 eV on Mo) fit to collinear orders' energies, with a classical Monte Carlo", "program": "The DFT code and UppASD 6.0.2", "known_error": "On oxides and fluorides with a U it was mostly too low, and came within a quarter of the measured ordering temperature for 7 of 9 in our first test but only 1 of 11 in a second, where it gave 0.1 to 2 times the measured one, and it was far too high for a ferromagnetic iodide."}, "notes": ["The couplings are from the energies of collinear orders, with the relaxed crystal held. 13 runs were made, in cells of up to 40 atoms. The k-meshes have 16 to 36 points.", "The magnons are from linear spin-wave theory without anisotropy.", "The Curie–Weiss temperature is much rougher than an ordering temperature, and can have the wrong sign where couplings compete.", "A coupling's neighbours are the number of such pairs that an atom of its first site has, on average.", "With the same couplings, quantum spins S would have mean-field and Curie–Weiss temperatures (S + 1)/S times as large as these classical ones.", "With a U the couplings and magnons may still be too strong. Classical spins order too low, which can hide that in the temperature.", "The values leave out spin–orbit coupling.", "The remaining notes are on the crystal's structure and ground state.", "The gap in r²SCAN+U may be too narrow, but a U on Mo or W can also open a gap in a crystal that is really a metal.", "r²SCAN+U can choose the wrong magnetic order, or give one to a crystal that really has none.", "With a U, an order of the d orbitals can distort a crystal far more than it really does."], "values": {"neel_temperature_K": 98, "mean_field_temperature_K": 121, "curie_weiss_temperature_K": -56, "model_keeps_the_order": true, "magnon_bandwidth_meV": 36, "fastest_magnon_speed_km_per_s": 16, "slowest_magnon_speed_km_per_s": 14, "mean_spins_with_what_they_induce_μB": {"Mo": 2.0}, "chief_couplings": [{"pair": "Mo–Mo", "distance_Å": 5.84, "neighbours": 8, "spins": "opposed", "J_meV": -2.85}, {"pair": "Mo–Mo", "distance_Å": 5.84, "neighbours": 4, "spins": "parallel", "J_meV": 1.02}, {"pair": "Mo–Mo", "distance_Å": 8.24, "neighbours": 4, "spins": "parallel", "J_meV": 0.64}, {"pair": "Mo–Mo", "distance_Å": 8.27, "neighbours": 2, "spins": "parallel", "J_meV": 0.88}]}, "structure": {"cell": {"a": 5.83, "c": 8.268}, "sites": [["K", "4d", 0, 0.5, 0.25], ["U", "2a", 0, 0, 0], ["Mo", "2b", 0, 0, 0.5], ["O", "4e", 0, 0, 0.246], ["O", "8h", 0.2572, 0.2572, 0]], "relaxed_in": "r²SCAN+U (U = 1 eV on uranium and 2.7 eV on Mo)", "starting_structure": "a calculated one from the Alexandria database"}, "ground_state": {"method": "r²SCAN+U", "program": "dft", "energy_above_hull_meV_per_atom": 77, "magnetic_order": "antiferromagnetic"}, "notes_on_the_results": {"notes": ["They are fitted to E = −Σ J e·e over pairs of unit vectors, so a positive J favours parallel spins. There are 4 couplings, out to 8.3 Å, which take in those of longer bonds. The fit misses the energies by 0.06 meV per spin, where those energies span 23 meV per spin.", "All of one atom's couplings add up to: Mo +31.2 meV. In such a sum each counts as positive where it favours this order. In the model, parallel spins lie 23 meV per spin above this order, with the structure held.", "In the model this order is stable against every small turn, so no spiral, canting or other order lies lower.", "The remaining notes are on the crystal's structure and ground state.", "The crystal's structure is within 0.1 Å of space group Fm-3m.", "The crystal's relaxation began in space group Fm-3m with 10 atoms in the primitive cell, and didn't keep that symmetry."]}, "run_times": {"this_property": ["r²SCAN+U single point, 2 runs (20 atoms, 36 k-points, spin-polarised): 52 to 58 s each on 4 vCPUs (Intel Xeon).", "r²SCAN+U single point, 11 runs (40 atoms, spin-polarised): from 48 s (18 k-points) to 69 s (16 k-points) on 16 vCPUs (Intel Xeon), summing to 10 min.", "UppASD, classical Heisenberg Monte Carlo temperature scan with the model's ground state and spin waves (2 spins and 18 couplings per cell, supercells of some thousands of spins): 30 s on 16 vCPUs (AMD EPYC).", "Together these used 3.0 vCPU-hours."]}}